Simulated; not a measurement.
{"formula": "Mo", "space_group": "Im-3m", "property": "the elastic constants, and the bulk, shear and Young's moduli", "method": {"name": "small strains, starting from the crystal as relaxed in PBE", "program": "our DFT code", "run_in": "PBE", "as_run": ["Our DFT code strained the relaxed crystal, in PBE."], "in_general": "The cell is strained slightly along each independent direction, its atoms are relaxed, and the elastic constants are read from the stresses, in the ground state's own method and magnetic order. The moduli are Hill's means for a dense polycrystal at 0 K. They say how a perfect crystal gives at first, and nothing of when it yields or breaks. Our DFT code, VASP or ABINIT gives the forces and stresses, and our own scripts fit the constants to them. Outside our DFT code they also relax the atoms, and they correct VASP's stress for its cutoff."}, "notes": ["Our DFT code strained the relaxed crystal, in PBE."], "structure": {"cell": {"a": 3.161}, "sites": [["Mo", "2a", 0, 0, 0]], "relaxed_in": "PBE", "starting_structure": "a measured one from the Crystallography Open Database"}, "values": {"bulk_modulus_in_GPa": 262, "shear_modulus_in_GPa": 119, "Young's_modulus_in_GPa": 310}, "notes_on_the_results": {"notes": ["Elastic constants in GPa (atoms relaxed under strains of about 2%): C₁₁ = 465, C₁₂ = 160, C₄₄ = 101.", "A polycrystal, by Hill's mean: bulk modulus 262 GPa, shear modulus 119 GPa, Young's modulus 310 GPa, Poisson's ratio 0.30."]}, "run_times": {"this_calculation": ["Our DFT code, PBE relaxation in a fixed cell for the elastic constants, 2 runs (1 atom, 30×30×30 k-mesh, 1 step): 6 to 18 s each on 4 vCPUs."]}}